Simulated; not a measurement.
{"title": "the dangling bond of (*Ge)₂(*SiH)Ge• taking Cl from Cl₂, on Si₀.₅Ge₀.₅(100)-(2×1), with one H on each dimer atom", "sort": "a dangling bond's halogenation", "process": "chemical etching, by neutral molecules or atoms in a vacuum, with no ions, light or solvent", "equation": "(*Ge)₂(*SiH)Ge• + Cl₂(g) → (*Ge)₂(*SiH)GeCl + Cl(g)", "notation": "A star marks an atom that is bound to the rest of the solid, a dot a dangling bond, and (g) one molecule or atom in the gas.", "surface": "Si₀.₅Ge₀.₅(100)-(2×1), with one H on each dimer atom. On the reacting Ge atom, H was taken off, which leaves a dangling bond.", "molecules": ["Cl₂, chlorine"], "series": [{"series": "A dangling bond takes a halogen from a molecule (the surface: Si₀.₅Ge₀.₅(100)-(2×1), with one H on each dimer atom; the site: 1; the atom's end groups: none; the atom's bonds to the solid: 3)", "what_changes": "the etchant", "here": "Cl₂"}, {"series": "A dangling bond takes a halogen from a molecule (the etchant: Cl₂; the atom's end groups: none; the atom's bonds to the solid: 3)", "what_changes": "the surface and its site", "here": "Si₀.₅Ge₀.₅(100)-(2×1), with one H on each dimer atom; site 1; (*Ge)₂(*SiH)Ge"}], "method": {"slab": "The slab was cut from the bulk crystal, with 7 atomic layers and an H-capped back. The lowest 2 layers and their H are held. For this record DFT relaxed all but the 32 held atoms of the slab's 79 (Ge₂₈Si₂₈H₂₃), in a periodic cell of 11.07 by 11.07 Å at 90° (1.22 nm²) that is 27.5 Å high. The cell's sides and the held atoms' places were set beforehand, with our DFT code, another plane-wave PAW code.", "dft": "Plane-wave PAW DFT in VASP 6.6.1, with a cutoff of 500 eV, a 2×2 mesh of k-points shifted from Γ by 0.5 and 0.5 of a step, Gaussian smearing of 0.01 eV and a dipole correction. Each gas is one molecule in a box, at the same cutoff. The PAW datasets are VASP's Cl_h, Ge_GW, Ge_d, H_GW and Si, whose projectors are applied in real space on slabs. Of an element's two, the one with the d shell as valence is for its atoms in the bonds that the search named, those that leave, those bound to N, O or F before the step, and a gas's. Structures were converged on r²SCAN+rVV10's own forces, to 0.03 eV/Å unless a doubt says otherwise, by our optimiser, in which a learned potential only chooses the next point. Each energy is then a single point from a fresh start, with its total moment held at a whole number. Where a closed shell on a slab had orbitals that polarise easily, or a narrow gap, a start with opposed moments was tried too, and a triplet if that won, if the gap was narrow or, in r²SCAN+rVV10, if one atom had filled and empty levels close together. A molecule with a small gap was tried at other total moments. Other methods began from r²SCAN+rVV10's moments, and on a slab kept an open shell's total. The lowest state is given, and that search can miss a lower one. The values in HSE06-D3(BJ), rev-vdW-DF2 and RPBE are such single points on r²SCAN+rVV10's structures, and not those methods' own minima or saddles. RPBE has no dispersion term, so can put a state that dispersion binds, as it does a large adsorbed molecule, far too high. Short launches in RPBE start each run, seed its spins, and print the charges of r²SCAN+rVV10's orbitals, which they then hold still. Their energies and forces, of which VASP can warn, aren't used. HSE06's exact exchange is on VASP's coarser grid (PRECFOCK = Fast), which by an estimate puts about 1% of such cases off by 0.02 to 0.05 eV, or over 10% of a small value.", "search": "Paths were searched with the potential PET-MAD (PET-MAD-S 1.6, learned from r²SCAN without spin), with D3(BJ) added. From 1 choice of reacting atoms it relaxed 112 poses with the bonds half made, tried to climb from 19 of them to saddles, and drove the bonds from 10 other starts, and found 11 paths, repeats included. One of the lowest paths was then tried in DFT. A lower path, or another reaction altogether, may exist. Any barrier between the gas and the path's start wasn't searched for in DFT. Beside those counts, a second search from 40 new starts, with another learned potential, offered DFT no further path. The lowest product was also sought by a second search, from new starts.", "clusters": "A value “on a cluster” is the slab's in HSE06-D3(BJ), plus the named method's less HSE06-D3(BJ)'s on H15Cl2Ge4Si5, which is cut from each structure around the reacting atoms, with H on its 12 cut bonds. A gas is its own cluster. Those runs are PySCF's, all-electron and scalar-relativistic (X2C), with density fitting and no counterpoise correction. The functionals are in x2c-TZVPPall with added diffuse functions, and the VV10 and rVV10 terms are evaluated on densities that were converged without them. Whatever the cluster leaves out, such as most of a molecule's binding by dispersion, stays the hybrid's. As a test of the cut, the change from r²SCAN+rVV10 to HSE06-D3(BJ) in the reaction energy differs by 0.03 eV between cluster and slab, or 2% of that value. In six steps of deposition, ωB97M-V's values on a cluster lay a mean 0.07 eV (6%) from its values on the whole slab in our DFT code, mostly binding more, and 0.19 eV (25%) for one adsorption.", "zero_point_terms": "They are harmonic, from the vibrations of 7 atoms at and around the reacting bonds, with all the others held. DFT's are from central differences of 0.03 Å, which soften the turning of an X–H, so that a free H₂'s or HF's reads up to about 200i cm⁻¹. "}, "known_errors": ["For five abstractions of H from silanes and germane by H or Br atoms in the gas, whose measured activation energies are 0.03 to 0.22 eV, r²SCAN+rVV10 and HSE06-D3(BJ) gave no barrier, and CCSD(T) on r²SCAN+rVV10's paths was 67% too low, so all missed our mark. These checks, and any counts of repeated searches, are from calculations in our DFT code, another code. The quickest 26 of 28 steps that were searched afresh in both codes had the same sort of outcome, though in one a search found only a part of the path. Their r²SCAN+rVV10 barriers and other energies differed by a mean 0.018 eV (under 2%), and by at most 0.05 eV but for two reaction energies (0.13 and 0.28 eV), whose searches probably found different products. The other 2 weren't compared.", "In a random 44 steps with a whole barrier, a harder search from another seed moved that by a mean 0.04 eV (3%), and lowered no highest saddle by over 0.05 eV, but in two it found only a barrier 0.3 or 0.5 eV (5 or 48%) higher. Of eight with a partial or stray path, it lowered one by 1.05 eV (75% of those barriers' mean). Of 11 with no barrier, it gave a saddle in one. ", "Energies are electronic ones, extrapolated to no smearing, with no zero-point, thermal or entropy terms and no spin–orbit coupling. They hold for this slab and coverage, and the slab's size wasn't varied for this case."], "doubts": ["Semilocal DFT spreads an unpaired electron too widely, which usually lowers a radical's barriers, and can remove them.", "Spin–orbit coupling is left out. It would lower the freed halogen atom, so the reaction energy is too high, and more so for Br than for Cl.", "The alloy is one random arrangement, with each layer half Ge and every dimer Si–Ge, whereas Ge gathers at a real face.", "Some of these results are doubtful; see the notes after them."], "reacting_bonds": {"mechanism_searched": "The reacting Ge atom takes Cl from the molecule, whose rest leaves as a radical.", "site_and_mechanism": "directly", "bonds_to_form": ["Ge52–Cl80"], "bonds_to_break": ["Cl80–Cl81"]}, "outcome": "No barrier was found along this path. DFT followed it downhill to the reacted state. It starts 0.12 eV below the reactants apart, with the gas's nearest atom 3.9 Å from one of the surface's. The gas can also stay whole, as the adsorbed complex, and the barrier from that is unknown. The step's largest rise is from the path's end to the products apart.", "values": [{"quantity": "barrier from the path's start to its end", "definition": "No saddle was found, in r²SCAN+rVV10. The other methods didn't test that.", "eV": {"r²SCAN+rVV10": 0.0}}, {"quantity": "largest rise, with further reactions", "definition": "Each method's own largest rise from one state to a later one, between the reactants and the products, among the states that it calculated. In r²SCAN+rVV10 it's from the path's end to the products apart. It isn't that of the equation as written, since other bonds have changed too (in the path's end, Ge52–Cl81 formed).", "eV": {"r²SCAN+rVV10": 1.66, "HSE06-D3(BJ)": 1.6, "rev-vdW-DF2": 1.79, "RPBE": 1.32, "ωB97M-V on a cluster": 1.6}, "agreement": "The slab's 3 methods with dispersion span 0.19 eV, or 11% of r²SCAN+rVV10's value.", "zero_point_term_to_add_eV": {"r²SCAN+rVV10": -0.02}}, {"quantity": "adsorption energy", "definition": "The energy of the adsorbed complex less that of the reactants apart. It's negative where the gas binds, before it reacts. Only places near the reacting sites were searched.", "eV": {"r²SCAN+rVV10": -0.3, "HSE06-D3(BJ)": -0.32, "rev-vdW-DF2": -0.33, "RPBE": 0.1, "ωB97M-V on a cluster": -0.29}, "agreement": "The slab's 3 methods with dispersion agree on the sign, and span 0.03 eV, or 10% of r²SCAN+rVV10's value. RPBE, without dispersion, has the opposite sign to r²SCAN+rVV10.", "zero_point_term_to_add_eV": {"r²SCAN+rVV10": 0.01}}, {"quantity": "reaction energy", "definition": "The energy of the products apart less that of the reactants apart. It's negative where the step releases energy. The surface after was relaxed from this path's end, and may not be in its lowest form.", "eV": {"r²SCAN+rVV10": -1.23, "HSE06-D3(BJ)": -1.2, "rev-vdW-DF2": -0.96, "RPBE": -0.85, "ωB97M-V on a cluster": -1.23}, "agreement": "The slab's 3 methods with dispersion agree on the sign, and span 0.27 eV, or 22% of r²SCAN+rVV10's value. RPBE, without dispersion, has the same sign as r²SCAN+rVV10.", "zero_point_term_to_add_eV": {"r²SCAN+rVV10": 0.0}}, {"quantity": "reaction energy before anything leaves, with further reactions", "definition": "The energy of the path's end less that of the reactants apart. It isn't that of the equation as written, since other bonds have changed too (in the path's end, Ge52–Cl81 formed).", "eV": {"r²SCAN+rVV10": -2.89, "HSE06-D3(BJ)": -2.8, "rev-vdW-DF2": -2.75, "RPBE": -2.17, "ωB97M-V on a cluster": -2.84}, "agreement": "The slab's 3 methods with dispersion agree on the sign, and span 0.14 eV, or 5% of r²SCAN+rVV10's value. RPBE, without dispersion, has the same sign as r²SCAN+rVV10.", "zero_point_term_to_add_eV": {"r²SCAN+rVV10": 0.02}}, {"quantity": "desorption energy of what leaves, with further reactions", "definition": "The energy of the products apart less that of the path's end. It includes the surface's relaxation afterwards, and no barrier to it was searched for. It isn't that of the equation as written, since other bonds have changed too (in the path's end, Ge52–Cl81 formed).", "eV": {"r²SCAN+rVV10": 1.66, "HSE06-D3(BJ)": 1.6, "rev-vdW-DF2": 1.79, "RPBE": 1.32, "ωB97M-V on a cluster": 1.6}, "agreement": "The slab's 3 methods with dispersion agree on the sign, and span 0.19 eV, or 11% of r²SCAN+rVV10's value. RPBE, without dispersion, has the same sign as r²SCAN+rVV10.", "zero_point_term_to_add_eV": {"r²SCAN+rVV10": -0.02}}], "notes": ["A separate search over sites and conformers found no product of this equation alone that lies more than 0.05 eV below this path's."], "states": {"about": "All of these are r²SCAN+rVV10's, unless a key names another method. An atom's number is its place in the cell, and a bonded neighbour is any atom within about 1.3 times the sum of the covalent radii, which at a saddle can be a mere contact. Energies count from the surface before the step, with any arriving gas far away. Stiff vibrations are the harmonic ones above 1300 cm⁻¹, of the atoms around the reacting bonds alone. An atom's moment is that within its Voronoi cell. A slab's gap and edges are those of the whole thin slab at its k-points, surface states and underside included, so they aren't the material's own. Those points omit Γ, so they can overstate even the slab's gap, and serve only to compare states. Where a molecule has no bound empty level, its LUMO is a state of its box. The dipole is the whole cell's, and is positive where its positive end is on top. Bader's charges are left out where their basins were doubtful, and on a slab with covalent bonds between like atoms, where their signs can mislead. Hirshfeld's are on another scale, and are usually several times smaller. ", "in_order": [{"state": "the surface before the step", "is": "a minimum", "stiff_vibrations_per_cm": [2156], "bonded_neighbours_Å": {"Ge52": "Ge44 2.45, Ge45 2.45, Si49 2.46"}, "hirshfeld_charges_e": {"Ge52": 0.01}, "moments_muB": {"cell": 1.0, "Ge52": 0.59}, "gap_eV": {"r²SCAN+rVV10": 0.89, "HSE06-D3(BJ)": 1.24}, "band_edges_from_the_vacuum_eV": {"r²SCAN+rVV10": {"highest_filled": -4.99, "lowest_empty": -4.1}, "HSE06-D3(BJ)": {"highest_filled": -5.15, "lowest_empty": -3.92}}, "dipole_e_Å": -0.01}, {"state": "the arriving gas", "is": "a molecule of Cl₂", "lengths_Å": {"Cl80–Cl81": 1.99}, "bonded_neighbours_Å": {"Cl80": "Cl81 1.99", "Cl81": "Cl80 1.99"}, "hirshfeld_charges_e": {"Cl80": 0.0, "Cl81": 0.0}, "homo_lumo_gap_eV": {"r²SCAN+rVV10": 3.5, "HSE06-D3(BJ)": 4.8}}, {"state": "the adsorbed complex", "is": "a minimum off the path, the lowest that was found with the gas whole, which may lie at another site", "energy_eV": -0.3, "lengths_Å": {"Cl80–Cl81": 2.03, "Cl81–H78": 2.18, "Cl81–Si55": 3.35}, "stiff_vibrations_per_cm": [2158], "bonded_neighbours_Å": {"Si55": "H78 1.51, Si47 2.35, Si48 2.35, Ge54 2.46", "H78": "Si55 1.51", "Cl80": "Cl81 2.03", "Cl81": "Cl80 2.03"}, "hirshfeld_charges_e": {"Si55": 0.06, "H78": -0.08, "Cl80": -0.01, "Cl81": 0.03}, "moments_muB": {"cell": 1.0, "Ge52": 0.56}, "gap_eV": {"r²SCAN+rVV10": 0.87, "HSE06-D3(BJ)": 1.23}, "dipole_e_Å": -0.1}, {"state": "the path's start", "is": "no minimum, but the point from which DFT's free relaxation began, as the potential's search placed it", "energy_eV": -0.12, "lengths_Å": {"Ge52–Cl80": 4.12, "Cl80–Cl81": 2.01}}, {"state": "the path's end", "is": "a minimum", "energy_eV": -2.89, "lengths_Å": {"Ge52–Cl80": 2.2, "Cl80–Cl81": 3.3}, "stiff_vibrations_per_cm": [2179], "bonded_neighbours_Å": {"Ge52": "Cl80 2.20, Cl81 2.23, Si49 2.46, Ge44 2.49", "Cl80": "Ge52 2.20", "Cl81": "Ge52 2.23"}, "hirshfeld_charges_e": {"Ge52": 0.19, "Cl80": -0.13, "Cl81": -0.14}, "moments_muB": {"cell": 1.0, "Ge45": 0.51}, "gap_eV": {"r²SCAN+rVV10": 0.6, "HSE06-D3(BJ)": 0.94}, "dipole_e_Å": -0.36, "other_bonds_since_the_reactants": "Ge52–Cl81 formed, and Ge45–Ge52 parted"}, {"state": "the surface after the step", "is": "a minimum", "lengths_Å": {"Ge52–Cl80": 2.19}, "stiff_vibrations_per_cm": [2169], "bonded_neighbours_Å": {"Ge52": "Cl80 2.19, Ge44 2.44, Ge45 2.45, Si49 2.46", "Cl80": "Ge52 2.19"}, "hirshfeld_charges_e": {"Ge52": 0.1, "Cl80": -0.17}, "gap_eV": {"r²SCAN+rVV10": 1.66, "HSE06-D3(BJ)": 2.05}, "band_edges_from_the_vacuum_eV": {"r²SCAN+rVV10": {"highest_filled": -5.39, "lowest_empty": -3.72}, "HSE06-D3(BJ)": {"highest_filled": -5.6, "lowest_empty": -3.55}}, "dipole_e_Å": -0.22}, {"state": "the leaving gas", "is": "an atom of Cl", "bonded_neighbours_Å": {"Cl81": "none"}, "hirshfeld_charges_e": {"Cl81": 0.0}, "moments_muB": {"molecule": 1.0, "Cl81": 1.0}}]}, "structures": {"about": "Positions in Å of the reacting groups and the atoms that hold them, with the vacuum along +z. The minima and saddles are r²SCAN+rVV10's. The slab is periodic in its plane, so two bonded atoms may be printed a cell apart.", "the path's start": "Ge44 6.83 1.43 13.97; Ge45 9.62 4.22 13.88; Si49 6.05 5.09 15.15; Ge52 7.77 3.32 15.22; Cl80 7.44 3.41 19.32; Cl81 7.23 3.46 21.32", "the path's end": "Ge44 6.80 1.41 14.01; Ge45 9.68 4.25 13.79; Si49 5.96 5.23 15.19; Ge52 7.24 3.19 15.69; Cl80 9.13 3.05 16.82; Cl81 5.90 2.67 17.40"}, "notes_on_the_results": {"doubts": ["By the path's end, Ge52–Cl81 formed, and Ge45–Ge52 parted too. The equation doesn't show that, and the energies include it."]}, "run_times": ["search for the step's paths with the learned potential PET-MAD and D3(BJ) (81 atoms): 783 s on 16 vCPUs (AMD EPYC).", "starts for a second search with the learned potential PET-MAD and D3(BJ) (81 atoms): 254 s on 8 vCPUs (AMD EPYC).", "searches for saddles and their ends with a learned potential, and not DFT (81 atoms): 101 s on one shared H100.", "search for the lowest product with the learned potential PET-MAD and D3(BJ) (81 atoms): 119 s on 16 vCPUs (AMD EPYC).", "first guesses at the step's saddles with the learned potential PET-MAD and D3(BJ) (81 atoms): 209 s on 16 vCPUs (AMD EPYC).", "relaxations with a learned potential, and not DFT (80 atoms): 6 s on one shared H100.", "checks of the proposed structures with the learned potential PET-MAD and D3(BJ) (81 atoms): 21 s on 8 vCPUs (AMD EPYC).", "single points of a molecule or a capped cluster in HSE06-D3(BJ), ωB97M-V, r²SCAN+rVV10, in a triple-zeta basis, in PySCF, 4 runs (24 to 26 atoms): 269 to 1,140 s each on 16 vCPUs (AMD EPYC, Intel Xeon).", "single points of a molecule or a capped cluster in HSE06-D3(BJ), ωB97M-V, r²SCAN+rVV10, in a triple-zeta basis, in PySCF, 2 runs (1 to 2 atoms): 7 to 11 s each on 8 vCPUs (AMD EPYC, Intel Xeon)."]}